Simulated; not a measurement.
{"formula": "Al3BC", "space_group": "P6_3/mmc", "property": "spin–orbit splittings at the band edges", "method": {"name": "r²SCAN with spin–orbit coupling", "program": "dft", "known_error": "In our tests on 11 semiconductors with no atom heavier than tellurium, r²SCAN's split-off energies were typically 5% under the measured ones (in Carrier and Wei, arXiv:cond-mat/0403409), while its gaps are usually too narrow, and its spin splittings have had only one test against measurement (Sakano et al., arXiv:1205.3005)."}, "notes": ["The bands, and so the gap, were made self-consistent with spin–orbit coupling, with no atom moved.", "The crystal has an inversion, which with time reversal keeps every level twofold, so no band's spins are split."], "caution": "The crystal's structure or ground state is in some doubt; see the notes after the results.", "structure": {"cell": {"a": 3.486, "c": 11.474}, "sites": [["Al", "2b", 0, 0, 0.25], ["Al", "4f", "1/3", "2/3", 0.0757], ["B", "2a", 0, 0, 0], ["C", "2c", "1/3", "2/3", 0.25]], "relaxed_in": "r²SCAN", "starting_structure": "a calculated one from the Materials Project"}, "values": {"r²SCAN_gap_without_the_coupling_eV": 0.7, "r²SCAN_gap_with_the_coupling_eV": 0.7, "valence_top_at": "Γ", "conduction_bottom_at": "M", "valence_spin_splitting_meV": 0, "valence_spin_splitting_coefficient_α_eV_Å": 0, "conduction_spin_splitting_meV": 0, "conduction_spin_splitting_coefficient_α_eV_Å": 0}, "ground_state": {"method": "r²SCAN", "program": "dft", "energy_above_hull_meV_per_atom": 8, "magnetic_order": "none"}, "notes_on_the_results": {"notes": ["Without the coupling, neither edge is a threefold level that lies clear of the other bands, so no split-off energy is given.", "The remaining notes are on the crystal's structure and ground state.", "The crystal lies 8 meV per atom above another structure of this formula, one from our own calculations in space group Pnma.", "At its size, the gap in r²SCAN is typically 20 to 40% too narrow, by our tests, and can be under half the real one."]}, "run_times": {"this_property": ["r²SCAN+SOC single point with band energies (10 atoms, 192 k-points, with a search for the band edges over many further k-points): 4 s on 16 vCPUs (AMD EPYC)."]}}